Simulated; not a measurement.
{"formula": "Nb2CAs", "space_group": "P6_3/mmc", "property": "relaxed structure and ground state", "method": {"name": "optB86b-vdW", "program": "VASP 6.6.1", "in_general": "The crystal is relaxed with density functional theory in VASP, a plane-wave PAW code, using optB86b-vdW, a nonlocal van der Waals functional, with spin. DFT starts from a learned potential's guess (PET-MAD or PET-OMat) where that lies near the starting structure, and from the starting structure too where the guess goes far. A few collinear magnetic orders are tried wherever a moment survives, and the relaxation keeps the starting symmetry unless such an order lowers it. All this is at 0 K, for perfectly ordered crystals, without zero-point energy, spin–orbit coupling or a Hubbard U. VASP gives the energies, forces and stresses, and our own optimiser moves the atoms and the cell, with the stress corrected for the finite cutoff."}, "structure": {"cell": {"a": 3.325, "c": 11.928}, "sites": [["Nb", "4f", "1/3", "2/3", 0.5943], ["C", "2a", 0, 0, 0], ["As", "2c", "1/3", "2/3", 0.25]], "relaxed_in": "optB86b-vdW", "starting_structure": "a calculated one from the Materials Project", "before_relaxation": {"space_group": "P6_3/mmc", "cell": {"a": 3.357, "c": 11.932}, "sites": [["Nb", "4f", "1/3", "2/3", 0.5947], ["C", "2a", 0, 0, 0], ["As", "2c", "1/3", "2/3", 0.25]]}}, "values": {"volume_Å3_per_atom": 14.28, "density_g_per_cm3": 7.93, "formation_energy_eV_per_atom": -0.722, "band_gap_eV": 0.0, "magnetic_order": "none"}, "notes_on_the_results": {"notes": ["Relaxed Nb₂CAs: space group P6_3/mmc, 8 atoms in the primitive cell, 14.28 Å³ per atom, 7.93 g/cm³", "Neighbours: Nb has 3 C at 2.22 Å, 3 As at 2.67 Å and 9 Nb (3 at 2.96 and 6 at 3.33 Å) [NbC₃As₃ octahedron, angles 77 to 97°]. C has 6 Nb at 2.22 Å. As has 6 Nb at 2.67 Å.", "Formation energy: −0.722 eV per atom, from bcc Nb (space group Im-3m), graphite (space group P6_3/mmc) and grey As (space group R-3m).", "Magnetism: no moments. No lower state came from starting with parallel spins.", "Band gap (optB86b-vdW): none, so it is a metal. The density of states at the Fermi level, averaged over about 0.1 eV, is 0.38 per eV per atom."]}, "run_times": {"this_calculation": ["VASP, optB86b-vdW single point, 4 runs (8 atoms): from 37 s (300 k-points, light settings) to 1.9 min (300 k-points, spin-polarised, light settings) on 16 vCPUs, summing to 5.0 min.", "The learned potential PET-OMat, finite-difference Hessian to precondition DFT's relaxation (8 atoms): 12 s on 4 vCPUs (AMD EPYC).", "VASP, optB86b-vdW relaxation (8 atoms, 243 k-points, 3 steps): 2.7 min on 16 vCPUs (Intel Xeon).", "VASP, optB86b-vdW single point with band energies (8 atoms, 576 k-points, bands at 108 k-points): 2.0 min on 16 vCPUs (Intel Xeon).", "Together these used 2.6 vCPU-hours."]}}